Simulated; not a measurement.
{"formula": "LaIr2SnP", "space_group": "P4/nmm", "property": "optical response and colour of a metal", "method": {"name": "r²SCAN", "program": "dft", "known_error": "In our tests on 21 metals, its reflectance near 633 nm missed the measured one by 4 percentage points in the median, but by 19 to 28 in copper, TiN and AuAl₂, and in an earlier test by 38 in VN."}, "notes": ["The spectrum is that of independent particles, without local fields or spin–orbit coupling. The free electrons' damping isn't calculated, but taken as 0.1 eV. The transitions between bands are smeared by 0.1 eV, and their lifetimes, which would smooth peaks and dips, are left out.", "A reflectance is a flat surface's at normal incidence, and the colour is that of its mirror reflection in daylight. They and ε are means over polarisations. The film is free-standing and has that mean ε, and the sunlight is AM1.5G. The sphere is far smaller than the wavelength, and a value for a range is a mean over photon energy. The dip is the lowest clear local minimum from 390 to 750 nm, and its place is only rough.", "r²SCAN misplaces the f levels of La, so the transitions from or to them are unreliable.", "The lowest plasmon is taken as the first energy at which ε₁ rises through zero with an ε₂ under 2, or under 5 if that zero is sharp. The strongest peak of energy loss can lie far higher. Over 8 eV ε₁ often grazes zero, so the plasmon can be many eV wide, and another zero could have counted. Its energy hasn't been tested against measurement."], "structure": {"origin_choice": 2, "cell": {"a": 4.165, "c": 10.934}, "sites": [["La", "2c", 0.25, 0.25, 0.2337], ["Ir", "2a", 0.75, 0.25, 0], ["Ir", "2c", 0.25, 0.25, 0.6697], ["Sn", "2b", 0.75, 0.25, 0.5], ["P", "2c", 0.25, 0.25, 0.8774]], "relaxed_in": "r²SCAN", "starting_structure": "a calculated one from the Open Quantum Materials Database"}, "values": {"unscreened_plasma_energy_of_free_electrons_eV": 3.45, "least_unscreened_plasma_energy_over_polarisations_eV": 2.47, "polarisation_of_plasmon_and_onset": "across c", "lowest_plasmon_eV": 15.94, "interband_onset_eV": null, "reflectance_percent": {"450 nm": 43, "550 nm": 50, "633 nm": 46, "650 nm": 46}, "permittivity_at_633_nm": {"ε1": 9.7, "ε2": 17}, "dip_in_reflectance": {"wavelength_nm": 650, "reflectance_percent": 46}, "interband_ε2": {"0.5 eV": 25, "0.75 eV": 23, "1 eV": 22, "1.25 eV": 26, "1.5 eV": 18, "2 eV": 17, "3 eV": 15, "5 eV": 10}, "colour_CIELAB": {"L*": 75, "a*": -4, "b*": 5, "C*": 7}, "sunlight_absorbed_by_an_opaque_piece_percent": 50, "daylight_through_a_10_nm_film_percent": 24, "width_of_hyperbolic_range_eV": 0.0, "absorption_of_a_small_sphere_in_water_um2_per_um3": {"400 to 700 nm": 12, "700 to 1350 nm": 5.3}, "mean_interband_ε2_from_800_to_2500_nm": 23}, "ground_state": {"method": "r²SCAN", "program": "dft", "energy_above_hull_meV_per_atom": 32, "magnetic_order": "none"}, "notes_on_the_results": {"notes": ["The free electrons' plasma energy is 3.45 eV (3.8 across c and 2.5 along c). The plasmon is given for light polarised across c, where the crystal conducts best. That polarisation's ε₁ first rises through zero at 0.87 eV, but with an ε₂ of 19 that is too damped to count as a plasmon. The lowest zero that is sharp, or has little loss, is the plasmon at 15.94 eV.", "Up to 8 eV, the mean ε₂ of the transitions between bands has local peaks of 27 at 1.2 eV, 20 at 2.2 eV and 10 at 7.0 eV. For light polarised across c, the ε₂ of the transitions between bands is already over 1 at 0.3 eV, the lowest energy that is looked at, so no onset is given. A clear window, in which it stays under 1 just above the plasmon, is looked for only where the plasmon lies under 5 eV.", "The absorption of a small sphere of it in water has no strong, clear peak between 0.5 and 5 eV, but rises to 44 μm² per μm³ by 5 eV. The sphere's plasmon needs ε₁ near −3.5 and a small ε₂.", "From 4.68 eV to 5.46 eV, ε₁ is negative for one polarisation and positive for another, and that is the widest of several such stretches. But to count as hyperbolic it has to be larger in size than ε₂ in both, and no such range is 0.05 eV wide. Within that stretch it comes nearest at 4.88 eV, where ε is 2.4 + 11i across c and −1.2 + 11i along c."]}, "run_times": {"this_property": ["r²SCAN single point with independent-particle optics (10 atoms, 324 k-points, 162-point k-mesh for the optics, 166 bands, k·p interpolation between the k-points): 3.1 min on 4 vCPUs (Intel Xeon)."]}}